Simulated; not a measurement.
{"formula": "YTaO4", "space_group": "C2/c", "property": "point defect", "of": {"defect": "interstitial H"}, "method": {"name": "HSE06 supercell at one k-point, with the atoms held where r²SCAN left them after a search in PBEsol, and corrected for its size", "program": "VASP 6.6.1, with our DFT code for the band gap and the permittivities, and pydefect 0.10.1 for the correction", "known_error": "Hydrogen's levels were 0.09 eV from measured ones on average in eight semiconductors, though in wide gaps it came out deep where a shallow state is also seen."}, "notes": ["Charges from +1 to −1 were calculated, in a supercell of 60 atoms whose images lie 9.8 Å apart. There, at one mean-value k-point, away from Γ, VASP relaxed twelve defect structures with PBEsol, and then, with r²SCAN, the best at each charge that the defect held. A relaxation stops, often at its first step in the second functional, once it is predicted to gain under 4 meV more in the first or 8 meV in the second, and that gain is counted. One that runs out of steps may have up to 50 meV left. The size correction (after Kumagai and Oba) uses a static permittivity of 13 to 29 by axis.", "VASP then ran HSE06 on four of the defect's structures and on the perfect cell, with the atoms held. Those are the states that were stable in r²SCAN or might become so, and the hybrid hasn't tested any other charge. The valence-band top is the perfect cell's highest level, moved by r²SCAN's step from its k-point to the true top, and the gap of 5.7 eV is HSE06's by our DFT code. These values leave out spin–orbit coupling, which hardly changes the ground state's gap.", "Only its likeliest places were calculated, so a lower one may have been missed. Only the nearest neighbours are listed, so longer bonds may be left out.", "In such a compound of Ta, HSE06's gap may be too wide as well as too narrow, and the levels' depths err with it.", "The remaining notes are on the crystal's structure and ground state.", "In a wide-gap oxide of Ti, V, Nb, Ta, Mo or W, the gap in r²SCAN is typically 0 to 15% below the measured edge of absorption, by our tests."], "caution": "Some of these results are doubtful; see the notes after them.", "structure": {"cell": {"a": 6.99, "b": 10.966, "c": 5.06, "beta": 130.65}, "sites": [["Y", "4e", 0, 0.1314, 0.25], ["Ta", "4e", 0, 0.6018, 0.25], ["O", "8f", 0.1575, 0.2903, 0.6607], ["O", "8f", 0.2426, 0.4686, 0.2118]], "relaxed_in": "r²SCAN", "starting_structure": "a calculated one from the Materials Project"}, "values": {"host_band_gap_eV": 5.71, "stable_charges": [1, -1], "transition_levels": [{"charges": "+1/-1", "above_valence_band_eV": 4.15, "below_conduction_band_eV": 1.56}]}, "ground_state": {"method": "r²SCAN", "program": "our DFT code", "energy_above_hull_meV_per_atom": 0, "magnetic_order": "none"}, "notes_on_the_results": {"notes": ["As the Fermi level rises through the gap, the defect's charge goes from +1 to −1. (+1/−1) lies 4.15 eV above the valence-band top and 1.56 eV below the conduction-band bottom. It takes more than one electron at once (negative U), and there the charge 0 lies 0.73 eV higher.", "Counting from the valence-band top, the study from r²SCAN's energies, in the same gap, has (+1/−1) at 4.05 eV.", "At a charge of +1, it has 1 O at 1.02 Å. At a charge of −1, it has 1 Ta at 1.80 Å, 2 O at 2.13 Å and 1 Y at 2.16 Å.", "Another form of this crystal is 4 meV per atom lower, so this one may be unstable to a distortion that this supercell can't hold."]}, "run_times": {"this_property": ["Our DFT code, r²SCAN single point (12 atoms, 75 k-points): 8 s on 4 vCPUs (AMD EPYC).", "Our DFT code, HSE06 single point with band energies (12 atoms, 45 k-points, bands at 4 k-points): 39 s on 16 vCPUs (AMD EPYC).", "Our DFT code, r²SCAN single point with band energies (12 atoms, 147 k-points, bands at 4 k-points): 11 s on 4 vCPUs (AMD EPYC).", "Our DFT code, r²SCAN DFPT Γ-point phonons, permittivity and Born charges with their ground state (12 atoms, 75 k-points, further k-points of its own for the field's response): 18 s on 16 vCPUs (AMD EPYC).", "pydefect, finite-size charge corrections, 21 runs: 2 to 3 s each on 4 vCPUs (AMD EPYC), summing to 52 s.", "Its runs, timed or not, include those on the perfect crystal, and the semilocal search for the defect's structures."]}}